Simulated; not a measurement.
{"formula": "NaBa4Ga2B8O18Br3", "space_group": "P4_2nm", "property": "Bader charges", "method": {"name": "r²SCAN, with Bader's analysis of the density", "program": "our DFT code", "known_error": "In our tests on over 100 crystals, our DFT code's and VASP's mean charges of an element differed by 0.01 e in the median, and by about 0.3 e at most, in perchlorates, where our DFT code's match a calculation with all the electrons."}, "notes": ["Sites are numbered by element in the order of the structure's list, and are given only where an element's atoms differ by 0.05 e or more.", "A Bader charge is not an oxidation state: in a salt it's usually smaller, and in an alloy it also counts how the atoms share the space.", "Our own script averages the atoms' charges, and gives any maximum of the density on a bond between two like atoms of a non-metal or metalloid to those atoms.", "The remaining notes are on the crystal's structure and ground state.", "The gap in r²SCAN is typically 20 to 30% too narrow, by our tests."], "structure": {"cell": {"a": 12.259, "c": 6.899}, "sites": [["Na", "2a", 0, 0, 0.0077], ["Ba", "8d", 0.02, 0.2738, 0.3461], ["Ga", "4c", 0.2059, 0.2059, 0.8419], ["B", "4c", 0.2706, 0.2706, 0.2166], ["B", "4c", 0.3207, 0.3207, 0.5428], ["B", "8d", 0.0325, 0.7688, 0.806], ["O", "4c", 0.1997, 0.1997, 0.1075], ["O", "4c", 0.2517, 0.2517, 0.4241], ["O", "4c", 0.3053, 0.3053, 0.7472], ["O", "8d", 0.0592, 0.803, 0.9912], ["O", "8d", 0.0716, 0.2407, 0.7422], ["O", "8d", 0.1132, 0.7467, 0.6729], ["Br", "2a", 0, 0, 0.4257], ["Br", "4b", 0, 0.5, 0.077]], "relaxed_in": "r²SCAN", "starting_structure": "a calculated one from the Materials Project"}, "values": {"mean_charges_e": {"Na": 0.9, "Ba": 1.65, "Ga": 1.98, "B": 2.42, "O": -1.58, "Br": -0.77}, "charges_of_unlike_sites_e": {"O1": -1.49, "O2": -1.63, "O3": -1.5, "O4": -1.64, "O5": -1.53, "O6": -1.64}, "mean_basin_volumes_Å3": {"Na": 10.2, "Ba": 24.9, "Ga": 8.8, "B": 1.4, "O": 15.0, "Br": 36.4}}, "ground_state": {"method": "r²SCAN", "program": "our DFT code", "energy_above_hull_meV_per_atom": 0, "magnetic_order": "none"}, "run_times": {"this_property": ["Our DFT code, r²SCAN single point with Bader charges (72 atoms, 54 k-points): 96 s on 16 vCPUs (AMD EPYC)."]}}